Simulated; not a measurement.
{"formula": "Sc2MgCo2", "space_group": "Immm", "property": "altermagnetism and spin splitting", "method": {"name": "r²SCAN", "program": "dft", "known_error": "Its classing of a given order agreed with a second analysis for all 137 antiferromagnets in our tests, so it is as sure as the calculated order and structure."}, "notes": ["The remaining notes are on the crystal's structure and ground state.", "r²SCAN puts the magnetic metals Cr, Fe and Co too low in energy beside many of their compounds, so one that has been made can seem unstable, most of all where that element is among its competing phases.", "r²SCAN can give a metal moments that are too large, or that the real one lacks, and can choose the wrong order."], "caution": "The crystal's structure or ground state is in some doubt; see the notes after the results.", "values": {"is_altermagnet": false, "largest_spin_moment_within_a_sphere_μB": 1.05}, "structure": {"cell": {"a": 4.152, "b": 5.416, "c": 7.553}, "sites": [["Sc", "4i", 0, 0, 0.2925], ["Mg", "2b", 0, 0.5, 0.5], ["Co", "4g", 0, 0.2979, 0]], "relaxed_in": "r²SCAN", "starting_structure": "a calculated one from the Alexandria database"}, "ground_state": {"method": "r²SCAN", "program": "dft", "energy_above_hull_meV_per_atom": 137, "magnetic_order": "antiferromagnetic"}, "notes_on_the_results": {"notes": ["In the calculated order, spins are parallel out to 2.19 Å, and opposed in all of the Co–Co pairs at 3.23 Å and in all at 4.15 Å. The real crystal's pattern can be another.", "It isn't an altermagnet, since a translation takes one spin's atoms to the other's, which makes the two spins' bands the same at every k-point. None of the orders that were searched is one.", "The remaining notes are on the crystal's structure and ground state.", "In its magnetic order, a distortion strains the crystal by up to 0.2%, which is averaged out in the structure that is given."]}}